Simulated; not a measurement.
{"formula": "Y3ScCu4", "space_group": "P4/mmm", "property": "vacancy", "of": {"defect": "Y vacancy", "site": ["Y", "2g", 0, 0, 0.2574], "charge": 0}, "method": {"name": "r²SCAN supercell, relaxed in a fixed cell", "program": "dft", "known_error": "In 25 pure metals the vacancy's energy was 0.3 eV from the measured one on average and up to 1.1 eV off; no alloy or metallic compound was checked, and of magnetic compounds only two oxides, whose O vacancies were 0.3 and 0.9 eV too high."}, "notes": ["It is in a supercell of 64 atoms that repeats every 9.6 Å.", "In the compound the chemical potential of Y is at most its element's, and wherever it is lower, the vacancy costs less by as much.", "An element's sites are numbered in the order in which the structure lists them."], "structure": {"cell": {"a": 3.405, "c": 13.653}, "sites": [["Y", "1a", 0, 0, 0], ["Y", "2g", 0, 0, 0.2574], ["Sc", "1b", 0, 0, 0.5], ["Cu", "2h", 0.5, 0.5, 0.1273], ["Cu", "2h", 0.5, 0.5, 0.3949]], "relaxed_in": "r²SCAN", "starting_structure": "a calculated one from the Alexandria database"}, "values": {"formation_energy_with_its_atom_put_in_its_element_eV": 1.92, "the_same_with_no_atom_moved_eV": 2.75, "element_as": "hcp Y (space group P6_3/mmc, ferromagnetic in r²SCAN, unlike the real metal; the moments lower that metal by about 40 meV per Y atom)", "change_of_net_moment_muB": 0.0}, "ground_state": {"method": "r²SCAN", "program": "dft", "energy_above_hull_meV_per_atom": 23, "magnetic_order": "none"}, "notes_on_the_results": {"notes": ["Of the sites that DFT relaxed, the cheapest is Y2. The energy with no atom moved is rough, since it adds the gain by relaxing as found on the relaxation's coarser k-points.", "Relaxing moves the nearest atoms: 8 Cu by 0.25 Å outwards on average; 1 Sc by 0.28 Å inwards; 5 Y by 0.32 Å inwards on average.", "The final run's finer k-points raised the vacancy's energy by 0.15 eV, which is included. One Y lies 9.5 Å away, about as far as the supercell reaches, yet its bond to one Y, which is 7.7 Å from the defect, goes from 3.51 to 3.62 Å. So the distortion may be that of the defect and its copies together, and a lone one's may differ. A learned potential (PET-OMat) gave DFT its first guesses, and found no other low minimum by pushing the atoms around this vacancy. From the undistorted crystal, DFT reached the same energy. Also relaxed: Y1, 0.21 eV higher (its largest move is Y's 0.27 Å). That comparison is only on the relaxation's coarser k-points."]}, "run_times": {"this_property": ["The learned potential PET-OMat, relaxations of a supercell with a vacancy (63 atoms, 2 defect positions): 53 s on 16 vCPUs (AMD EPYC).", "r²SCAN relaxation in a fixed cell, 4 runs (18 k-points): from 35 s (63 atoms, 4 steps) to 73 s (63 atoms, 6 steps) on 16 vCPUs (AMD EPYC), summing to 3.4 min.", "r²SCAN single point, 9 runs (63 atoms): from 20 s (18 k-points) to 83 s (18 k-points, spin-polarised) on 16 vCPUs, summing to 8.1 min.", "r²SCAN single point, 2 runs (8 atoms): 11 s (144 k-points) and 23 s (864 k-points) on 4 vCPUs (Intel Xeon).", "Together these used 3.3 vCPU-hours.", "Its runs, timed or not, include those on the perfect crystal, but not any shared ones behind its element's energy."]}}